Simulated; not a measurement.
{"formula": "LaPdSi2", "space_group": "Cmcm", "property": "plasma frequency and Fermi velocity", "method": {"name": "r²SCAN", "program": "The DFT code and BoltzTraP2 26.3.1", "known_error": "In our tests on 28 metals, its plasma frequencies missed the measured ones by 13% in the median and were mostly too high, most of all in the magnets Fe and FeSn, at 1.7 and 2.6 times the measured."}, "notes": ["BoltzTraP2 interpolated the bands from 572 irreducible k-points. The sums over the Fermi surface are at 300 K, without spin–orbit coupling. The plasma frequency is Drude's, unscreened. All electrons are taken to have one mean free path λ, which isn't calculated. Correlations that make electrons heavier are left out."], "structure": {"cell": {"a": 4.344, "b": 17.101, "c": 4.243}, "sites": [["La", "4c", 0, 0.1055, 0.25], ["Pd", "4c", 0, 0.3199, 0.25], ["Si", "4c", 0, 0.464, 0.25], ["Si", "4c", 0, 0.7506, 0.25]], "relaxed_in": "r²SCAN", "starting_structure": "a calculated one from the Alexandria database"}, "values": {"plasma_frequency_eV": 4.36, "rms_fermi_velocity_1e5_m_per_s": 6.23, "resistivity_times_mean_free_path_1e-16_ohm_m2": 17.4, "lowest_plasma_frequency_eV": 3.36, "highest_plasma_frequency_eV": 4.87, "resistivity_times_mean_free_path_along_best_axis_1e-16_ohm_m2": 14.4, "resistivity_times_mean_free_path_along_worst_axis_1e-16_ohm_m2": 26.6}, "ground_state": {"method": "r²SCAN", "program": "dft", "energy_above_hull_meV_per_atom": 16, "magnetic_order": "none"}, "notes_on_the_results": {"notes": ["The plasma frequency is 4.87 eV along a, 4.69 along c and 3.36 along b, with a root mean square of 4.36. On their own k-mesh, these sums have 0.37 states per eV and atom at the Fermi level.", "The resistivity times λ is 14.4 × 10⁻¹⁶ Ω m² along a, 15.4 along c and 26.6 along b, with a harmonic mean of 17.4."]}, "run_times": {"this_property": ["r²SCAN single point with band energies (8 atoms, 270 k-points, bands at 88 k-points): 15 s on 4 vCPUs (AMD EPYC).", "r²SCAN single point with band energies, 4 runs (8 atoms, 270 k-points): from 7 s (bands at 224 k-points) to 12 s (bands at 572 k-points) on 16 vCPUs (AMD EPYC), summing to 37 s.", "BoltzTraP2, band interpolation and Boltzmann transport, 3 runs (8 atoms, 5 bands): from 4 s (88 irreducible k-points) to 7 s (572 irreducible k-points) on 4 vCPUs (AMD EPYC), summing to 16 s.", "Together these used 12 vCPU-minutes."]}}